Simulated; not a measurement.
{"formula": "Sr3Mg2Zn7", "space_group": "R-3m", "property": "optical response and colour of a metal", "method": {"name": "r²SCAN", "program": "dft", "known_error": "In our tests on 21 metals, its reflectance near 633 nm missed the measured one by 4 percentage points in the median, but by 19 to 28 in copper, TiN and AuAl₂, and in an earlier test by 38 in VN."}, "notes": ["The spectrum is that of independent particles, without local fields or spin–orbit coupling. The free electrons' damping isn't calculated, but taken as 0.1 eV. The transitions between bands are smeared by 0.1 eV, and their lifetimes, which would smooth peaks and dips, are left out.", "A reflectance is a flat surface's at normal incidence, and the colour is that of its mirror reflection in daylight. They and ε are means over polarisations. The film is free-standing and has that mean ε, and the sunlight is AM1.5G. The sphere is far smaller than the wavelength, and a value for a range is a mean over photon energy.", "The lowest plasmon is taken as the first energy at which ε₁ rises through zero with an ε₂ under 2, or under 5 if that zero is sharp. The strongest peak of energy loss can lie far higher. Over 8 eV ε₁ often grazes zero, so the plasmon can be many eV wide, and another zero could have counted. Its energy hasn't been tested against measurement."], "structure": {"cell": {"a": 5.796, "c": 26.853}, "sites": [["Sr", "3a", 0, 0, 0], ["Sr", "6c", 0, 0, 0.1412], ["Mg", "6c", 0, 0, 0.3327], ["Zn", "3b", 0, 0, 0.5], ["Zn", "18h", 0.1676, 0.8324, 0.2491]], "relaxed_in": "r²SCAN", "starting_structure": "a calculated one from the Alexandria database"}, "values": {"unscreened_plasma_energy_of_free_electrons_eV": 4.64, "least_unscreened_plasma_energy_over_polarisations_eV": 3.99, "polarisation_of_plasmon_and_onset": "across c", "lowest_plasmon_eV": 10.86, "interband_onset_eV": null, "reflectance_percent": {"450 nm": 63, "550 nm": 72, "633 nm": 75, "650 nm": 76}, "permittivity_at_633_nm": {"ε1": -14, "ε2": 11}, "interband_ε2": {"0.5 eV": 106, "0.75 eV": 61, "1 eV": 45, "1.25 eV": 34, "1.5 eV": 20, "2 eV": 11, "3 eV": 6.2, "5 eV": 3.8}, "plasmonic_quality_−ε1/ε2_at_633_nm": 1.3, "colour_CIELAB": {"L*": 87, "a*": 1, "b*": 7, "C*": 7}, "sunlight_absorbed_by_an_opaque_piece_percent": 25, "daylight_through_a_10_nm_film_percent": 35, "width_of_hyperbolic_range_eV": 0.0, "absorption_of_a_small_sphere_in_water_um2_per_um3": {"400 to 700 nm": 25, "700 to 1350 nm": 2.9}, "mean_interband_ε2_from_800_to_2500_nm": 49}, "ground_state": {"method": "r²SCAN", "program": "dft", "energy_above_hull_meV_per_atom": 43, "magnetic_order": "none"}, "notes_on_the_results": {"notes": ["The free electrons' plasma energy is 4.64 eV (4.9 across c and 4.0 along c). The plasmon is given for light polarised across c, where the crystal conducts best. With the transitions between bands, the lowest plasmon lies at 10.86 eV, where that polarisation's ε₁ rises through zero and ε₂, with the free electrons' part, is 0.52.", "For light polarised across c, the ε₂ of the transitions between bands is already over 1 at 0.3 eV, the lowest energy that is looked at, so no onset is given. A clear window, in which it stays under 1 just above the plasmon, is looked for only where the plasmon lies under 5 eV.", "At 633 nm, depending on the polarisation, it reflects 72% across c and 79% along c, a contrast of 7 points.", "The absorption of a small sphere of it in water has no strong, clear peak between 0.5 and 5 eV, but rises to 140 μm² per μm³ by 5 eV. The sphere's plasmon needs ε₁ near −3.5 and a small ε₂."]}, "run_times": {"this_property": ["r²SCAN single point with independent-particle optics (12 atoms, 256 k-points, 160 bands, k·p interpolation between the k-points): 2.0 min on 4 vCPUs (AMD EPYC)."]}}